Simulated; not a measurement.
{"step": "N2H4* → NH2NH* + H*", "covered_by": "(MeCp)*, 3 in the cell, or 1.9 a nm²", "abbreviations": {"MeCp": "methylcyclopentadienyl, C6H7"}, "face": "Rh(111)", "about": "Part of a network of reactions for the thermal atomic layer deposition of Rh on itself. The slab was cut from the crystal at rev-vdW-DF2's lattice (a = 3.811 Å), and is 6.6 Å thick, with its lowest 50% of atoms held. In rev-vdW-DF2's tests of this slab with Cl, CO and an adatom, a finer k-mesh than the energies' moved an energy of adsorption by up to 0.01 eV (0.6%), a wider cell (where the site was the same) by 0.04 eV (2.1%), and more held layers by 0.06 eV (3.0%), where the percentages are of those energies' mean size. The clean slab has no moment in rev-vdW-DF2, but r²SCAN+rVV10 has a magnetic state that is 3 meV an atom lower, which isn't used.", "method": "Plane-wave PAW DFT in our DFT code. rev-vdW-DF2 made the structures and vibrations, from starts that learned potentials proposed, and r²SCAN+rVV10, optB88-vdW and RPBE are single points on those structures. optB88-vdW is close kin to rev-vdW-DF2, so their agreement shows little. RPBE has no dispersion, so it binds large fragments too weakly, to the slab and to each other. A star marks what is adsorbed. Energies are electronic, with no zero-point energy unless they say so. PET-MAD ran with D3 dispersion. The slab is Rh100, with its lowest 50 atoms held, in a cell of 1.57 nm² by 25 Å, with a dipole correction. Its k-mesh is 2×2 shifted for structures and 3×3 for energies, which are extrapolated from a Gaussian smearing of 0.2 eV. Each energy had a search for lower electronic states. rev-vdW-DF2's also tested for a magnet, and the other methods have spin only where it found one. In a bond or a structure the slab's atoms are marked (s) and the layer's (l), and z is from the slab's highest atom under the layer alone. Atoms count as bonded within 1.22 times the sum of their covalent radii plus 0.1 Å, and hollows of different stacking aren't told apart. Wavenumbers are with the slab held still, so by the reduced mass the stretch of a bond to one of its atoms is too low, by up to about half where that atom is much the lighter. The layer is held still too, so the stretch of a heavy atom's bond to one of its light atoms can be several times too low. The layer's copies are spectators, and whatever the equation names is added to them. Every structure has that same count, which stay whole on the slab but are arranged anew, and its energy is taken against the layer alone, as its own search arranged it, which needn't be the lowest way. What is added can squeeze the spectators into the rest of a small cell, which can cost more than on a wide face at this coverage. Only a metal atom that is added, bare or in a complex, may bond to spectators, and not if one of its ligands is their like. Any other bond to one counts as another species, and so as another step. Whether such a layer would form, or last at a process's temperature, isn't tested here. Each reactant and product is at its lowest found, in a cell of its own with the whole layer.", "the_layer_alone_in_rev-vdW-DF2": {"copies_by_their_bonds": {"C to 1 Rh (×5)": 3}}, "search": "The learned potential PET-MAD began 18 scans and 40 guesses with the bonds half made, tried tops in 64 further arrangements of the spectators, and refined the lowest. DFT tried 3 of its lowest paths, and a lower one may exist. Moves between sites, of the spectators too, are taken to be faster than the step.", "known_errors": ["Against 15 barriers of small molecules on Ru, Rh, Ir and NiAl, derived from measurements (three are those of functionals that match molecular beams, one of them RPBE), the mean absolute error was 0.41 eV (46% of the mean size) in rev-vdW-DF2, 0.50 (55%) in r²SCAN+rVV10, 0.35 (39%) in optB88-vdW and 0.16 (18%) in RPBE. On average rev-vdW-DF2 put the 7 from the gas 0.56 eV (77%) too low, the 5 splittings on the surface 0.29 eV (31%) too low and the 3 recombinations 0.28 eV (22%) too high. In rev-vdW-DF2, 29 differences between them of over 0.2 eV (0.87 on average) were 58% off, and 86% had the right sign. So rev-vdW-DF2 missed our pass mark (0.2 eV and 25%, with differences under 50% off and 85% right in sign). RPBE met it. Trends between faces are barely tested. No measured case had a halogen, a precursor or a large ligand, or was on Mo or a silicide.", "That check is of clean faces. Among spectators only two values were checked, water's binding among O on Ru and CO's barrier to burning among O on Rh (with 0.44 of a layer, against the measured 0.5), and the mean absolute error was 0.18 eV (20% of the mean size) in rev-vdW-DF2, 0.33 (37%) in r²SCAN+rVV10, 0.18 (21%) in optB88-vdW and 0.27 (30%) in RPBE. These are too few for a pass.", "A lower arrangement may exist. A fragment that is no step's reactant has seldom had such a start.", "Of 161 random states and tops on covered faces, a search twice as long from another seed found one lower by over 0.1 eV for 29 (18%), by 1.12 eV at most, and only a higher one for 25. It found one for 1 of the 2 that had none.", "In 14 random cases with no spin in the narrower cells, VASP's r²SCAN+rVV10 gave the saddles' heights over their two ends within 0.008 eV of this program's on average (1.0% of their mean size), and 0.04 eV at worst."], "outcome": "The top is a saddle that was converged on DFT's forces, with a negative curvature along its mode. DFT relaxations from its two sides gave the structures before and after it. Those could stop at 0.05 eV/Å, so either may be a shelf and no true minimum.", "top_above_the_reactants_eV": {"covered": {"rev-vdW-DF2": 0.71, "r²SCAN+rVV10": 0.74, "optB88-vdW": 0.78, "RPBE": 1.02, "range": "0.31 eV, 38% of their mean size (0.07 eV without RPBE)"}, "clean": {"rev-vdW-DF2": 0.83, "r²SCAN+rVV10": 0.88, "optB88-vdW": 0.86, "RPBE": 0.88}}, "top_above_the_free_molecule_eV": {"covered": {"rev-vdW-DF2": -0.43, "r²SCAN+rVV10": -0.56, "optB88-vdW": -0.4, "RPBE": 0.75, "range": "1.31 eV, 245% of their mean size (0.16 eV without RPBE)", "signs": "differ, but only by RPBE's"}, "clean": {"rev-vdW-DF2": -0.73, "r²SCAN+rVV10": -0.88, "optB88-vdW": -0.66, "RPBE": 0.28}}, "top_above_the_products_eV": {"covered": {"rev-vdW-DF2": 1.12, "r²SCAN+rVV10": 1.27, "optB88-vdW": 1.09, "RPBE": 1.05, "range": "0.22 eV, 19% of their mean size (0.18 eV without RPBE)"}, "clean": {"rev-vdW-DF2": 1.24, "r²SCAN+rVV10": 1.38, "optB88-vdW": 1.21, "RPBE": 1.16}}, "reaction_energy_eV": {"covered": {"rev-vdW-DF2": -0.41, "r²SCAN+rVV10": -0.53, "optB88-vdW": -0.31, "RPBE": -0.03, "range": "0.50 eV, 156% of their mean size (0.22 eV without RPBE)", "signs": "too near zero to tell"}, "clean": {"rev-vdW-DF2": -0.4, "r²SCAN+rVV10": -0.5, "optB88-vdW": -0.35, "RPBE": -0.28}}, "rise_of_the_top_from_the_clean_face_eV": {"rev-vdW-DF2": 0.3, "r²SCAN+rVV10": 0.32, "optB88-vdW": 0.27, "RPBE": 0.48, "range": "0.21 eV, 61% of their mean size (0.05 eV without RPBE)", "signs": "agree"}, "rates": {"about": "By transition-state theory, at kT/h over the highest in free energy of the top and the two sides, with no tunnelling, diffusion or count of equivalent paths. Where two fragments meet, a constant is per site, and is to be multiplied by both coverages. The adsorbate's atoms vibrate harmonically on a rigid slab, with imaginary modes and those under 50 cm⁻¹ raised to that, which understates the entropy of what is loosely bound. They leave out the layer's own vibrations and the entropy of its arrangements.", "°C": [200, 300, 400], "forward": {"rev-vdW-DF2_zero_point_change_to_the_top_eV": -0.22, "rev-vdW-DF2_prefactor_over_the_top_at_300_°C_per_s": "5.9e+11", "log10_rate_constant_per_s": {"rev-vdW-DF2": [6.4, 7.4, 8.1], "r²SCAN+rVV10": [6.2, 7.2, 7.9], "optB88-vdW": [5.7, 6.8, 7.6], "RPBE": [3.1, 4.7, 5.7], "range": [3.3, 2.7, 2.4], "range_without_RPBE": [0.7, 0.6, 0.5]}}, "backward": {"rev-vdW-DF2_zero_point_change_to_the_top_eV": -0.06, "rev-vdW-DF2_prefactor_over_the_top_at_300_°C_per_s": "1.8e+13", "log10_rate_constant_per_s": {"rev-vdW-DF2": [1.9, 3.9, 5.4], "r²SCAN+rVV10": [0.3, 2.7, 4.3], "optB88-vdW": [2.2, 4.2, 5.6], "RPBE": [2.6, 4.6, 5.9], "range": [2.3, 1.9, 1.6], "range_without_RPBE": [1.9, 1.5, 1.3]}}, "from_the_gas": {"about": "Of an ideal gas that is trapped at every collision, and then either leaves or takes this step, on 15 sites a nm². It assumes a free way to where the path begins, which may be a ready hole in the layer, so the real chance may be orders of magnitude lower.", "collisions_per_site_and_s_at_10_Pa": [14000.0, 13000.0, 12000.0], "log10_chance_per_collision_if_the_way_in_is_free": {"rev-vdW-DF2": [0.0, -0.1, -0.3], "r²SCAN+rVV10": [0.0, 0.0, 0.0], "optB88-vdW": [0.0, -0.2, -0.4], "RPBE": [-11.0, -9.8, -8.9], "range": [11.0, 9.8, 8.9], "range_without_RPBE": [0.0, 0.2, 0.4]}}}, "in_rev-vdW-DF2": {"apart": {"N2H4*": "N to 1 Rh", "H*": "H to 3 Rh", "NH2NH*": "N to 2 Rh; N to 1 Rh"}, "along_the_path": {"before": {"eV_against_the_top_on_the_structures_mesh": -0.66, "parting_N4–H6_Å": 1.03, "bonded": "N to 1 Rh (×2)"}, "top": {"eV_against_the_top_on_the_structures_mesh": 0.0, "parting_N4–H6_Å": 1.54, "bonded": "N to 1 Rh (×2); H to 1 Rh"}, "after": {"eV_against_the_top_on_the_structures_mesh": -0.58, "parting_N4–H6_Å": 2.99, "bonded": "N to 1 Rh (×2); H to 1 Rh"}}, "at_the_top": {"bonds_to_the_slab_Å": {"N1–Rh(s)": [2.12], "N4–Rh(s)": [2.08], "H6–Rh(s)": [1.68]}, "own_bonds_Å": {"N1–H2": 1.03, "N1–H3": 1.03, "N1–N4": 1.44, "N4–H5": 1.03}, "bader_charge_e": -0.06, "bader_charges_e": {"N1": -0.66, "H2": 0.38, "H3": 0.38, "N4": -0.62, "H5": 0.33, "H6": 0.12}, "work_function_eV": {"the_layer_alone": 3.85, "with_it": 3.57}, "wavenumbers_cm-1": "841i 143 195 282 367 439 530 588 690 865 1016 1158 1213 1271 1530 3250 3265 3360", "to_the_nearest_spectators_Å": ["H6–H(l) 2.35", "H5–H(l) 2.40", "H5–H(l) 3.45"], "structure_Å": "N1 0.00 0.00 1.90; H2 0.89 -0.33 2.29; H3 -0.35 0.82 2.41; N4 -0.99 -1.04 1.83; H5 -0.90 -1.69 2.64; H6 -2.17 -0.22 1.29; Rh(s) 0.33 0.52 -0.13; Rh(s) -1.02 -1.78 -0.11; Rh(s) -2.40 0.54 -0.19; H(l) -3.91 -0.96 2.68; H(l) -0.90 -4.06 2.31; H(l) 1.55 -4.09 2.37"}}, "notes": ["Some of the clean face's values are from a cell of another width."], "doubts": ["The barrier to getting through the layer from the gas has no estimate here, and may be what limits this step."], "run_times": ["a search for a fragment's layers with the learned potential PET-MAD (191 atoms): 3,828 s on 16 vCPUs (AMD EPYC).", "anneals by molecular dynamics, and relaxations with a learned potential, and not DFT (139 atoms): 109 s on one shared H100.", "relaxations with a learned potential, and not DFT (139 atoms): 2 s on one shared H100.", "rev-vdW-DF2 relaxation of a slab in our DFT code, 4 runs (139 atoms): 261 to 433 s each on 16 vCPUs (AMD EPYC).", "a run of our DFT code that needed more memory (139 atoms): 1,418 s on 16 vCPUs (AMD EPYC).", "rev-vdW-DF2 single point on a slab in our DFT code, with a search for lower electronic states (139 atoms): 635 s on 32 vCPUs (AMD EPYC).", "a search for a fragment's poses with the learned potential PET-MAD (106 atoms): 312 s on 16 vCPUs (AMD EPYC).", "a search for a step's saddles with the learned potential PET-MAD, 2 runs (106 to 145 atoms): 940 to 2,065 s each on 16 vCPUs (AMD EPYC, Intel Xeon).", "a search for a fragment's poses among spectators with the learned potential PET-MAD (145 atoms): 480 s on 16 vCPUs (AMD EPYC).", "rev-vdW-DF2 search for a saddle and its ends in our DFT code, with the learned potential PET-MAD choosing the steps (145 atoms): 2,277 s on 16 vCPUs (Intel Xeon).", "rev-vdW-DF2 single point on a slab in our DFT code, with a search for lower electronic states, 3 runs (139 to 145 atoms): 92 to 1,312 s each on 16 vCPUs (AMD EPYC, Intel Xeon).", "r²SCAN+rVV10 single point on a slab in our DFT code, with a search for lower electronic states, 2 runs (139 to 145 atoms): 433 to 1,041 s each on 16 vCPUs (AMD EPYC, Intel Xeon).", "optB88-vdW single point on a slab in our DFT code, with a search for lower electronic states, 2 runs (139 to 145 atoms): 280 to 456 s each on 16 vCPUs (Intel Xeon).", "RPBE single point on a slab in our DFT code, with a search for lower electronic states, 2 runs (139 to 145 atoms): 96 to 117 s each on 16 vCPUs (AMD EPYC).", "rev-vdW-DF2 force constants of an adsorbate by finite differences in our DFT code (145 atoms): 1,387 s on 16 vCPUs (AMD EPYC)."]}